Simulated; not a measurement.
{"material": "amorphous SiO₂/largely crystalline HfO₂ with an oxide layer of 75% Mg and 25% Ge", "family": "dipole layers between amorphous silica and largely crystalline hafnia", "design": {"dopant": "Ge", "codopant": "Mg", "share": 75}, "added_cations_1e14_per_cm2": {"Ge": 1.81, "Mg": 5.44}, "method": "Learned potentials made this structure. NEP89 quenched the two films, and PET-MAD relaxed them, and then, with every mass set to 25 u, melted the middle of the stack at 5000 K, held it at 3200 K for 4.5 ps, cooled it to 1400 K in 9 ps and then to 100 K, and relaxed it. r²SCAN at 500 eV (PAW, Γ point, dipole correction) then relaxed it for up to 12 steps, towards 0.12 eV/Å. Atoms tagged 0 stayed where the potentials put them, and those tagged 2 moved as one body. The undoped stacks' and crystalline oxides' values were calculated beforehand in the DFT code, with the same PAW files. A threshold shift is the vacuum step of a blank, which is the same stack with a layer of HfO₂, less this stack's.", "check_against_measurements": "This method missed its check: for six elements, differences between mean shifts were 0.32 V off, where 0.25 was allowed and predicting no change gives 0.44. That supports a large change's direction, and not its size. The other quantities are unchecked. No measured shift was compared for Ge.", "limits": "There is no silicon channel, gate metal or fixed charge, and the layer was put at the interface by hand. The potentials have no explicit long-range electrostatics. PET-MAD's energies favour large dipoles more than r²SCAN's do, so it probably exaggerates differences between layers. The slab's free faces can set its gap. The melt's height is fixed by an assumed volume for each oxide, which the added thickness mostly repeats.", "note": "This is one small glass. Its step scatters from glass to glass by 0.6 to 1.2 V, depending on the layer, so only the mean of many is a prediction. A state's shares are as the DFT code divides it among the atoms, and another division would give other shares.", "zero_of_the_shifts": "The blank only adds HfO₂ to HfO₂, which should shift nothing, yet its vacuum step lies 0.26 ± 0.05 V from that of the stack with no layer, for an unknown cause. So the zero of these shifts is unsure by about that much, and those from the blank were mostly more negative than the measured ones.", "threshold_shift_of_all_cells_V": {"mean": -0.305, "standard_error": 0.086, "cells": 127, "mean_from_the_stack_with_no_layer": -0.042}, "r2SCAN": {"vacuum_step_hafnia_less_silica_eV": -2.29, "slab_gap_eV": 3.405, "highest_filled_state_shares": {"O": 0.94, "Si": 0.04, "Hf": 0.0, "Mg": 0.02, "Ge": 0.0}, "lowest_empty_state_shares": {"O": 0.39, "Si": 0.0, "Hf": 0.61, "Mg": 0.0, "Ge": 0.0}, "threshold_shift_V": 0.594, "largest_force_left_eV_per_angstrom": 0.111, "dopants": {"Ge": {"effective_coordination_number": 4.36, "oxygen_bond_angstrom": 1.795, "share_of_its_oxygens_on_Si": 0.44, "share_of_its_oxygens_on_Hf": 0.67}, "Mg": {"effective_coordination_number": 3.95, "oxygen_bond_angstrom": 2.021, "share_of_its_oxygens_on_Si": 0.5, "share_of_its_oxygens_on_Hf": 0.54}}, "Si_O_Si_bridges": 38, "oxygens_on_one_Si": 21, "O_O_bonds": 0}, "structure_from_the_learned_potentials": {"cell_angstrom": [10.5, 10.5, 28.0], "elements": "O O O O O Si Si O O O O O O O Si O O Si O O O Si Si Si Si O O Si O O O Si O Si O O O O O O O Si O O O Si O Si O O Si Si O O Si O Si O O Si Si O O O Si O Si O O Si O Si O O O O Hf Hf O Hf Hf O O O O O O O O Hf O O Hf Hf O Hf O Hf Hf O O O Hf O Hf Hf O Hf O Hf O O O O Hf O Hf Hf O Hf O Hf O Hf O O O O O O O O O O O O O O O Hf Hf Hf O O Mg O Ge Mg Mg Mg O Mg O O O O O O Mg O Ge O", "tags": "000100001100000111100001011101001111100100100110101111101101001110011110211212212211111222212122211111211222112122121222111211122212112221212112111111111111111111", "positions_angstrom": [[8.595, 2.858, 5.077], [7.49, 2.323, 7.387], [4.572, 2.184, 7.672], [5.716, 2.643, 13.159], [8.938, 7.068, 8.329], [7.246, 3.088, 5.978], [4.482, 1.883, 6.082], [7.182, 4.684, 6.261], [0.682, 1.799, 17.2], [3.08, 1.308, 9.393], [0.291, 10.341, 7.742], [3.583, 8.041, 5.625], [9.866, 8.601, 6.036], [5.073, 6.066, 6.189], [10.054, 2.414, 5.679], [3.083, 3.392, 13.843], [9.465, 7.369, 12.136], [4.033, 2.663, 9.192], [0.491, 9.818, 12.345], [5.875, 2.416, 5.398], [7.478, 7.368, 6.227], [3.532, 6.531, 6.229], [8.811, 2.454, 8.309], [0.316, 6.311, 12.309], [6.568, 6.095, 6.764], [8.864, 3.765, 9.174], [5.121, 4.944, 12.134], [1.232, 2.959, 18.186], [2.935, 6.519, 7.75], [3.462, 4.253, 9.446], [10.207, 0.818, 5.341], [3.209, 9.513, 6.213], [5.131, 2.715, 10.434], [0.821, 8.982, 11.007], [2.132, 9.531, 10.243], [0.178, 6.498, 13.989], [8.976, 1.116, 9.24], [2.65, 5.409, 5.416], [6.499, 6.269, 8.385], [6.955, 10.092, 14.603], [4.184, 0.282, 5.837], [2.167, 3.931, 5.957], [1.155, 5.735, 9.577], [8.343, 9.506, 7.854], [10.048, 2.59, 7.289], [7.52, 7.028, 9.358], [4.527, 9.293, 14.833], [9.527, 10.202, 8.751], [7.375, 3.645, 11.461], [0.786, 3.398, 5.253], [5.778, 3.406, 11.77], [0.414, 9.808, 13.963], [10.062, 9.236, 9.971], [9.532, 9.095, 14.537], [1.933, 4.415, 13.924], [2.064, 4.099, 7.591], [3.252, 10.162, 9.267], [4.837, 1.613, 15.322], [1.741, 9.798, 5.617], [8.225, 4.977, 11.684], [8.673, 8.107, 7.06], [3.147, 9.31, 7.815], [1.303, 7.455, 11.523], [6.893, 8.314, 10.088], [5.409, 8.693, 10.772], [3.262, 2.797, 5.552], [2.335, 5.307, 8.662], [8.052, 5.969, 10.412], [4.549, 7.39, 10.912], [5.874, 9.147, 13.847], [5.678, 9.408, 12.272], [0.245, 10.005, 6.152], [3.877, 2.724, 22.856], [5.171, 2.711, 19.262], [9.696, 4.055, 16.945], [1.436, 2.724, 22.917], [9.466, 0.975, 18.564], [2.585, 4.473, 22.491], [9.085, 7.973, 20.902], [9.98, 2.184, 15.485], [10.497, 6.222, 21.392], [9.126, 9.728, 22.852], [6.457, 7.959, 17.126], [10.15, 6.108, 19.134], [8.158, 2.739, 14.944], [5.148, 9.849, 19.327], [8.974, 0.718, 16.625], [9.125, 2.727, 22.855], [6.684, 2.725, 22.91], [2.584, 0.973, 22.49], [6.365, 0.976, 21.091], [2.264, 8.639, 18.859], [7.831, 4.475, 22.484], [3.754, 4.102, 18.724], [1.436, 9.721, 22.915], [10.498, 2.725, 21.386], [9.088, 0.981, 20.899], [7.787, 9.457, 16.733], [2.847, 7.532, 15.153], [3.956, 7.305, 16.78], [4.779, 6.184, 19.006], [2.559, 2.335, 18.888], [2.584, 7.972, 22.492], [2.239, 5.571, 15.099], [8.762, 7.375, 13.942], [5.247, 6.225, 21.382], [6.361, 4.476, 21.093], [7.832, 7.974, 22.484], [1.146, 7.207, 16.741], [8.83, 4.408, 18.755], [3.837, 0.976, 20.905], [0.534, 3.854, 14.654], [6.685, 6.226, 22.908], [3.878, 9.728, 22.862], [0.323, 7.936, 18.444], [3.836, 7.979, 20.905], [4.106, 8.262, 18.61], [7.834, 0.976, 22.482], [1.113, 0.974, 21.101], [0.0, 9.723, 21.386], [7.302, 5.066, 17.699], [0.274, 5.586, 15.942], [6.57, 7.648, 13.982], [5.247, 2.725, 21.383], [4.103, 6.808, 13.663], [7.88, 10.243, 18.726], [10.447, 2.888, 19.257], [1.111, 4.476, 21.105], [1.438, 6.222, 22.923], [3.88, 6.225, 22.859], [9.305, 8.431, 17.372], [6.686, 9.726, 22.91], [3.452, 10.134, 17.3], [0.203, 9.991, 19.216], [9.082, 4.481, 20.9], [3.834, 4.479, 20.902], [9.126, 6.224, 22.864], [7.93, 2.446, 18.778], [1.113, 7.969, 21.103], [6.335, 1.055, 18.843], [5.246, 9.726, 21.387], [5.692, 6.09, 17.058], [8.845, 6.15, 15.566], [6.363, 7.976, 21.093], [2.442, 0.295, 19.016], [1.72, 5.255, 12.512], [4.565, 0.133, 16.09], [6.697, 1.565, 14.379], [4.594, 3.463, 14.939], [7.837, 4.489, 15.696], [1.71, 9.021, 14.549], [3.335, 6.2, 11.715], [5.943, 5.175, 15.073], [4.542, 4.315, 16.986], [4.739, 9.84, 9.846], [0.32, 0.86, 14.375], [7.574, 5.665, 13.037], [1.796, 4.416, 17.802], [9.839, 5.307, 9.415], [6.11, 0.289, 17.019], [5.74, 6.008, 13.488], [9.86, 4.956, 11.772]]}, "structure_after_r2SCAN": {"cell_angstrom": [10.5, 10.5, 28.0], "elements": "O O O O O Si Si O O O O O O O Si O O Si O O O Si Si Si Si O O Si O O O Si O Si O O O O O O O Si O O O Si O Si O O Si Si O O Si O Si O O Si Si O O O Si O Si O O Si O Si O O O O Hf Hf O Hf Hf O O O O O O O O Hf O O Hf Hf O Hf O Hf Hf O O O Hf O Hf Hf O Hf O Hf O O O O Hf O Hf Hf O Hf O Hf O Hf O O O O O O O O O O O O O O O Hf Hf Hf O O Mg O Ge Mg Mg Mg O Mg O O O O O O Mg O Ge O", "tags": "000100001100000111100001011101001111100100100110101111101101001110011110211212212211111222212122211111211222112122121222111211122212112221212112111111111111111111", "positions_angstrom": [[8.595, 2.858, 5.077], [7.49, 2.323, 7.387], [4.572, 2.184, 7.672], [5.689, 2.616, 13.094], [8.938, 7.068, 8.329], [7.246, 3.088, 5.978], [4.482, 1.883, 6.082], [7.182, 4.684, 6.261], [0.628, 1.644, 17.053], [3.032, 1.304, 9.357], [0.291, 10.341, 7.742], [3.583, 8.041, 5.625], [9.866, 8.601, 6.036], [5.073, 6.066, 6.189], [10.054, 2.414, 5.679], [3.03, 3.235, 13.662], [9.496, 7.283, 12.0], [3.99, 2.65, 9.168], [0.459, 9.725, 12.295], [5.875, 2.416, 5.398], [7.478, 7.368, 6.227], [3.532, 6.531, 6.229], [8.811, 2.454, 8.309], [0.336, 6.218, 12.182], [6.568, 6.095, 6.764], [8.842, 3.766, 9.17], [5.117, 4.888, 12.009], [1.19, 2.788, 18.046], [2.935, 6.519, 7.75], [3.436, 4.249, 9.46], [10.207, 0.818, 5.341], [3.209, 9.513, 6.213], [5.098, 2.651, 10.383], [0.829, 8.922, 10.955], [2.138, 9.517, 10.229], [0.173, 6.397, 13.863], [8.982, 1.116, 9.242], [2.65, 5.409, 5.416], [6.499, 6.269, 8.385], [6.917, 9.979, 14.5], [4.184, 0.282, 5.837], [2.167, 3.931, 5.957], [1.13, 5.758, 9.536], [8.343, 9.506, 7.854], [10.048, 2.59, 7.289], [7.524, 7.017, 9.355], [4.5, 9.139, 14.723], [9.527, 10.202, 8.751], [7.361, 3.537, 11.37], [0.786, 3.398, 5.253], [5.761, 3.347, 11.688], [0.368, 9.691, 13.902], [10.063, 9.2, 9.935], [9.469, 8.978, 14.442], [1.889, 4.267, 13.759], [2.064, 4.099, 7.591], [3.239, 10.163, 9.246], [4.755, 1.473, 15.161], [1.741, 9.798, 5.617], [8.229, 4.859, 11.577], [8.673, 8.107, 7.06], [3.147, 9.31, 7.815], [1.345, 7.401, 11.469], [6.913, 8.316, 10.07], [5.404, 8.682, 10.697], [3.262, 2.797, 5.552], [2.335, 5.307, 8.662], [8.028, 5.92, 10.374], [4.567, 7.363, 10.835], [5.839, 9.042, 13.738], [5.641, 9.393, 12.192], [0.245, 10.005, 6.152], [3.795, 2.55, 22.698], [5.11, 2.545, 19.106], [9.644, 3.896, 16.784], [1.354, 2.549, 22.759], [9.409, 0.82, 18.409], [2.503, 4.299, 22.333], [9.003, 7.798, 20.744], [9.911, 2.074, 15.355], [10.415, 6.048, 21.234], [9.044, 9.554, 22.695], [6.394, 7.821, 16.982], [10.085, 5.944, 18.981], [8.095, 2.615, 14.805], [5.095, 9.676, 19.173], [8.901, 0.594, 16.477], [9.043, 2.553, 22.697], [6.602, 2.551, 22.752], [2.502, 0.798, 22.332], [6.283, 0.801, 20.934], [2.207, 8.475, 18.701], [7.749, 4.3, 22.326], [3.708, 3.946, 18.552], [1.354, 9.547, 22.758], [10.416, 2.55, 21.229], [9.006, 0.807, 20.741], [7.736, 9.319, 16.576], [2.782, 7.379, 15.023], [3.897, 7.137, 16.635], [4.714, 6.007, 18.862], [2.507, 2.153, 18.74], [2.502, 7.797, 22.335], [2.209, 5.402, 14.956], [8.757, 7.25, 13.785], [5.164, 6.051, 21.224], [6.279, 4.301, 20.935], [7.75, 7.8, 22.327], [1.098, 7.033, 16.602], [8.771, 4.244, 18.591], [3.755, 0.801, 20.747], [0.478, 3.72, 14.477], [6.603, 6.051, 22.75], [3.796, 9.553, 22.704], [0.261, 7.775, 18.284], [3.754, 7.805, 20.748], [4.048, 8.097, 18.456], [7.752, 0.801, 22.324], [1.031, 0.8, 20.943], [-0.082, 9.548, 21.228], [7.258, 4.931, 17.541], [0.236, 5.424, 15.787], [6.551, 7.551, 13.813], [5.165, 2.55, 21.226], [4.072, 6.7, 13.548], [7.822, 10.09, 18.567], [10.402, 2.727, 19.107], [1.029, 4.301, 20.947], [1.356, 6.048, 22.765], [3.798, 6.051, 22.701], [9.258, 8.296, 17.221], [6.603, 9.551, 22.752], [3.396, 9.985, 17.151], [0.133, 9.823, 19.065], [9.0, 4.307, 20.742], [3.752, 4.305, 20.745], [9.044, 6.05, 22.706], [7.883, 2.291, 18.632], [1.031, 7.795, 20.946], [6.276, 0.895, 18.689], [5.164, 9.552, 21.229], [5.646, 5.948, 16.906], [8.823, 6.019, 15.409], [6.28, 7.802, 20.936], [2.377, 0.124, 18.819], [1.713, 5.158, 12.376], [4.497, -0.0, 15.942], [6.644, 1.442, 14.239], [4.532, 3.336, 14.78], [7.78, 4.38, 15.515], [1.656, 8.908, 14.503], [3.331, 6.167, 11.612], [5.894, 5.092, 14.945], [4.506, 4.146, 16.828], [4.738, 9.844, 9.795], [0.291, 0.742, 14.307], [7.574, 5.543, 12.941], [1.751, 4.245, 17.664], [9.826, 5.312, 9.31], [6.041, 0.159, 16.871], [5.723, 5.929, 13.358], [9.86, 4.862, 11.678]]}, "run_times": ["melt and quench of 2 cells with the learned potential PET-MAD, 64 runs (162 atoms): 1,965 to 5,062 s each on 4 vCPUs (AMD EPYC, Intel Xeon).", "r²SCAN relaxation, 128 runs (162 atoms): 95 to 1,274 s each on 16 vCPUs (AMD EPYC, Intel Xeon).", "HSE06 single point, 3 runs (162 atoms): 422 to 584 s each on 16 vCPUs (AMD EPYC)."]}